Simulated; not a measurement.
{"formula": "C3H8NO5P", "space_group": "P2_1/c", "property": "orbital make-up of the electronic states", "method": {"name": "r²SCAN+rVV10, with Löwdin's projections of the states", "program": "our DFT code", "known_error": "In our tests on 61 crystals, our DFT code and VASP agreed within 0.05 eV on a centre and 1 point on a share nine times in ten, but another choice of orbitals often changes a share by 10 to 60% of itself, and typically moves a centre by 0.1 eV, or by 0.3 for an early metal's d and 0.7 for a metal's p."}, "notes": ["Our DFT code projects the states on free atoms' orbitals, made orthogonal by Löwdin's method, and our own script averages over energy, so counts and shares are approximate.", "A shell's centre is the mean energy of the middle 80% of its filled states, over all its element's atoms, and its marks are the means around their 10% and 90% points. Its count includes its share of the bonds, so a formally empty shell has one too.", "Energies are from the valence-band top, and states are counted down to −12 eV. A shell may have gaps between its marks, so its centre is a mean and needn't be a level. Weight in a distant band can pull a mark far out, and the centre too.", "The shares of the highest filled and the lowest empty state are means over any states that are degenerate with them. Those within 0.3 eV can differ, since a flatter band nearby can outweigh that state.", "The rest of the states lies in shells that aren't named, such as most elements' outer s, or in no orbital, as between the atoms.", "The remaining notes are on the crystal's structure and ground state.", "In a crystal of molecules, the gap in r²SCAN+rVV10 was typically 35 to 45% narrower than by G₀W₀ in our tests."], "caution": "Some of these results are doubtful; see the notes after them.", "values": {"filled_shells": {"C 2p": {"electrons_per_atom": 2.6, "centre_eV": -4.78, "lower_mark_eV": -8.1, "upper_mark_eV": -1.5}, "H 1s": {"electrons_per_atom": 0.6, "centre_eV": -5.73, "lower_mark_eV": -10.3, "upper_mark_eV": -2.7}, "P 3p": {"electrons_per_atom": 1.3, "centre_eV": -4.92, "lower_mark_eV": -9.0, "upper_mark_eV": -2.5}, "O 2p": {"electrons_per_atom": 4.9, "centre_eV": -2.58, "lower_mark_eV": -6.9, "upper_mark_eV": -0.3}, "N 2p": {"electrons_per_atom": 3.7, "centre_eV": -6.53, "lower_mark_eV": -9.8, "upper_mark_eV": -2.8}}, "shares_within_0.3_eV_of_the_valence_band_top_percent": {"O 2p": 86, "C 2p": 9, "H 1s": 1, "N 2p": 1, "the rest": 2}, "shares_within_0.3_eV_of_the_conduction_band_bottom_percent": {"C 2p": 50, "O 2p": 34, "H 1s": 10, "the rest": 7}, "shares_of_the_highest_filled_state_percent": {"O 2p": 82, "C 2p": 14, "H 1s": 1, "the rest": 2}, "shares_of_the_lowest_empty_state_percent": {"C 2p": 50, "O 2p": 32, "H 1s": 10, "the rest": 7}}, "structure": {"cell": {"a": 8.659, "b": 7.862, "c": 9.648, "beta": 107.09}, "sites": [["C", "4e", 0.0137, 0.1084, 0.3512], ["C", "4e", 0.1171, 0.0384, 0.2625], ["C", "4e", 0.3423, 0.2467, 0.3237], ["H", "4e", 0.0828, 0.0945, 0.1542], ["H", "4e", 0.0982, 0.5987, 0.7515], ["H", "4e", 0.2161, 0.6132, 0.1594], ["H", "4e", 0.2677, 0.1687, 0.8666], ["H", "4e", 0.3189, 0.0232, 0.4396], ["H", "4e", 0.3235, 0.2229, 0.7097], ["H", "4e", 0.3525, 0.5068, 0.7776], ["H", "4e", 0.5044, 0.614, 0.3893], ["P", "4e", 0.4471, 0.7236, 0.5721], ["O", "4e", 0.0685, 0.1745, 0.4696], ["O", "4e", 0.1393, 0.5872, 0.2193], ["O", "4e", 0.3515, 0.6203, 0.0865], ["O", "4e", 0.3951, 0.5543, 0.6162], ["O", "4e", 0.4521, 0.7218, 0.4096], ["N", "4e", 0.2907, 0.0679, 0.3332]], "relaxed_in": "r²SCAN+rVV10", "starting_structure": "a measured one from the Crystallography Open Database"}, "ground_state": {"method": "r²SCAN+rVV10", "program": "our DFT code", "energy_above_hull_meV_per_atom": 156, "magnetic_order": "none"}, "notes_on_the_results": {"notes": ["What a shell has below the lowest energy that is counted, as in the 2s bands of N, O and F, is left out, so its count can be short. That limit may run through a band here, so the marks and centres of H 1s may depend on it."]}, "run_times": {"this_property": ["Our DFT code, r²SCAN+rVV10 single point with density of states (72 atoms, 36 k-points, 294-point k-mesh for the density of states): 82 s on 16 vCPUs (AMD EPYC)."]}}